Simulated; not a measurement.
{"formula": "ScCoRu", "space_group": "Imma", "property": "magnetic ground state among collinear orders", "method": {"name": "r²SCAN", "program": "dft", "known_error": "On metals of V to Ni other than oxides and halides in our tests, it told rightly whether a magnet has a net moment or is an antiferromagnet in 82 of 96, made strong magnets' net moments 14% too large on average, and gave moments to 13 of 22 that have no magnetic order. Its competing phases and elements may have used any of our builds. Put on one zero, their energies agreed within 0.13 meV per atom in nine of ten, but about one magnetic run in fifty ended in another state."}, "notes": ["The moments are spins alone, and a site's is that within a sphere whose radius is about 0.4 of its atom's shortest bond.", "r²SCAN puts the magnetic metals Cr, Fe and Co too low in energy beside many of their compounds, so one that has been made can seem unstable, most of all where that element is among its competing phases.", "Plain r²SCAN's moments in the antiferromagnetic metals that we tested were about right where the measured ones are large, but 1 to 2 μB too high where those are about 2 μB or less. Plain r²SCAN also gives moments, small or large, to many metals that have no magnetic order."], "caution": "Some of these results are doubtful; see the notes after them.", "values": {"magnetic_order": "antiferromagnetic", "kind_of_order_is_decided_in_this_method": false, "net_moment_μB_per_formula_unit": 0.0, "site_moments_μB": {"Co": [1.58, -1.58]}, "list_of_orders": [{"order": "the ground state's order (spins opposed in all of the Co–Co pairs at 2.54 Å and all at 4.32 Å)", "energy_meV_per_magnetic_atom": -23}, {"order": "parallel spins", "energy_meV_per_magnetic_atom": 0}, {"order": "spins opposed in none of the Co–Co pairs at 2.54 Å and half at 4.32 Å", "energy_meV_per_magnetic_atom": 41}, {"order": "spins opposed in half of the Co–Co pairs at 2.54 Å and half at 4.32 Å", "energy_meV_per_magnetic_atom": 73}]}, "structure": {"cell": {"a": 5.078, "b": 5.096, "c": 6.979}, "sites": [["Sc", "4e", 0, 0.25, 0.6285], ["Co", "4c", 0.25, 0.25, 0.25], ["Ru", "4a", 0, 0, 0]], "relaxed_in": "r²SCAN", "starting_structure": "a calculated one, made by putting other elements into a structure from the Materials Project or the Crystallography Open Database and relaxing it with the learned potential PET-OMat"}, "ground_state": {"method": "r²SCAN", "program": "dft", "energy_above_hull_meV_per_atom": 31}, "notes_on_the_results": {"notes": ["By their coarse meshes of k-points, the list's energies can be several meV off.", "The magnetic order is undecided, since the lowest states are too close to rank with confidence. One of them has a net moment of 1.4 μB per formula unit, and the values are for another. Spins are opposed in all of the Co–Co pairs at 2.54 Å. The spins form alternating (101) layers, 2.1 Å apart.", "This is the lowest state found from 18 collinear starts. The list's distances and energies, per Co, are from rougher runs with fewer k-points, on one structure close to the final one. With the two compared states relaxed and with the full k-points, this state lies 3.6 meV per Co below parallel spins. The list leaves out further states, from +97 up."]}}